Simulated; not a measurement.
{"step": "MoF6* + H* → MoF5* + HF*", "face": "Mo(111)", "about": "Part of a network of reactions for the thermal atomic layer deposition of Mo on itself. The slab was cut from the crystal at rev-vdW-DF2's lattice (a = 3.149 Å), and is 9.7 Å thick, with its lowest 50% of atoms held. In rev-vdW-DF2 its surface energy is 8% above that of the lowest face that was tried, (110). In rev-vdW-DF2's tests of this slab with Cl, CO and an adatom, a finer k-mesh than the energies' moved an energy of adsorption by up to 0.03 eV (1.5%), a wider cell (where the site was the same) by 0.010 eV (0.6%), and more held layers by 0.06 eV (3.7%), where the percentages are of those energies' mean size.", "method": "Plane-wave PAW DFT in our DFT code. rev-vdW-DF2 made the structures and vibrations, from starts that learned potentials proposed, and r²SCAN+rVV10, optB88-vdW and RPBE are single points on those structures. optB88-vdW is close kin to rev-vdW-DF2, so their agreement shows little, and RPBE has no dispersion, so it binds large fragments too weakly. A star marks what is adsorbed. Each fragment is alone in its cell on a clean face, where a film that grows is crowded and rough. Energies are electronic, with no zero-point energy unless they say so. The slab is Mo84, with its lowest 42 atoms held, in a cell of 1.20 nm² by 27.5 Å, with a dipole correction. Its k-mesh is 2×2 shifted for structures and 3×3 shifted for energies, which are extrapolated from a Gaussian smearing of 0.2 eV. Each energy had a search for lower electronic states. rev-vdW-DF2's also tested for a magnet, and the other methods have spin only where it found one. Wavenumbers are with the slab held still, so by the reduced mass the stretch of a bond to one of its atoms is too low, by up to about half where that atom is much the lighter. Reactants and products are each at their lowest found, and apart, from runs that aren't among those timed here. For a metal complex that any cycle doses, a whole silane, H2, O2, O3 and N2O, that is only among the forms in which it lands from the gas. Atoms count as bonded within 1.22 times the sum of their covalent radii plus 0.1 Å, and hollows of different stacking aren't told apart.", "search": "The learned potential PET-MAD began 36 scans and 80 guesses with the bonds half made, and refined the lowest. Another learned potential climbed from 32 copies of the lowest tops. DFT tried 2 of the lowest paths, and a lower one may exist. Moves between sites and conformers are taken to be faster than the step. One calculator jumped between all these structures, which is the likely cause of any warning on its trajectory's energy.", "known_errors": ["Against 15 barriers of small molecules on Ru, Rh, Ir and NiAl, derived from measurements (three are those of functionals that match molecular beams, one of them RPBE), the mean absolute error was 0.41 eV (46% of the mean size) in rev-vdW-DF2, 0.50 (55%) in r²SCAN+rVV10, 0.35 (39%) in optB88-vdW and 0.16 (18%) in RPBE. On average rev-vdW-DF2 put the 7 from the gas 0.56 eV (77%) too low, the 5 splittings on the surface 0.29 eV (31%) too low and the 3 recombinations 0.28 eV (22%) too high. In rev-vdW-DF2, 29 differences between them of over 0.2 eV (0.87 on average) were 58% off, and 86% had the right sign. So rev-vdW-DF2 missed our pass mark (0.2 eV and 25%, with differences under 50% off and 85% right in sign). RPBE met it. Trends between faces are barely tested. No measured case had a halogen, a precursor or a large ligand, or was on Mo or a silicide.", "In all 26 whole reactions that were checked against tabulated enthalpies (of metal halides, carbonyls and RuO₄), all four methods put the way from the gaseous precursor to the film too far uphill, by a mean 1.6 to 1.9 eV a molecule (47% to 57% of the mean size). Their spread doesn't show this error, and how it's shared among the steps is unknown.", "A random 162 steps were searched again on PET-MAD alone, about three times as hard and from another seed. In rev-vdW-DF2 its top was over 0.1 eV lower (about 14% of a typical barrier) in 24, and that much higher in 11. Only 10 of the lower ones were converged saddles that lead to the products, and those were at most 0.5 eV lower.", "As a test of the program alone, VASP made r²SCAN+rVV10 single points on the same structures for 1099 steps of smaller fragments without spin. Its barriers differed from our DFT code's by a mean 0.004 eV (0.6% of their mean size), and by at most 0.03."], "outcome": "On the lowest proposed path DFT couldn't converge this step's saddle, so the barrier is only an estimate, which may be too high or too low. The top is no stationary point: DFT relaxed it with its reacting coordinates held where PET-MAD's path was highest, and with springs on any other bond within the adsorbate that was about to part. ", "reaction_energy_eV": {"rev-vdW-DF2": -0.85, "r²SCAN+rVV10": -0.84, "optB88-vdW": -0.62, "RPBE": -0.18, "range": "0.67 eV, 108% of their mean size (0.23 eV without RPBE)", "signs": "agree"}, "in_rev-vdW-DF2": {"apart": {"MoF6*": "F to 1 Mo (×3)", "H*": "H to 2 Mo", "MoF5*": "Mo to 7 Mo; F to 2 Mo (×2); F to 1 Mo (×2)", "HF*": "F to 1 Mo"}, "at_the_top": {"bonds_to_the_slab_Å": {"Mo1–Mo(s)": [3.19], "F2–Mo(s)": [2.06], "F4–Mo(s)": [2.19, 2.25], "F6–Mo(s)": [2.08], "F7–Mo(s)": [2.23], "H8–Mo(s)": [1.88, 1.89]}, "own_bonds_Å": {"Mo1–F2": 2.32, "Mo1–F3": 1.88, "Mo1–F4": 2.19, "Mo1–F5": 1.87, "Mo1–F6": 2.09, "Mo1–F7": 2.02}, "bader_charge_e": -2.19, "bader_charges_e": {"Mo1": 2.2, "F2": -0.73, "F3": -0.58, "F4": -0.74, "F5": -0.58, "F6": -0.71, "F7": -0.68, "H8": -0.38}, "work_function_eV": {"clean": 4.27, "with_it": 5.46}, "d_band_centre_of_the_bonded_atoms_when_clean_eV": -0.13, "moment_of_the_cell_μB": 2.26, "largest_move_of_a_slab_atom_Å": 0.16, "wavenumbers_cm-1": "44i 44 53 76 88 118 135 150 177 178 207 222 244 284 301 336 351 377 399 428 613 645 1196 1384", "structure_Å": "Mo1 0.00 0.00 2.59; F2 1.89 -0.85 1.55; F3 -1.31 0.51 3.84; F4 -1.85 0.02 1.41; F5 1.37 0.15 3.85; F6 0.10 2.02 2.05; F7 -0.48 -1.93 2.26; H8 1.87 -3.01 1.00; Mo(s) -1.15 -1.70 0.15; Mo(s) 3.11 -0.16 0.04; Mo(s) -1.90 0.74 -0.66; Mo(s) -0.19 2.72 0.11; Mo(s) 1.40 -2.20 -0.64; Mo(s) 2.28 -4.57 0.03"}}, "notes": ["MoF6* is taken as it lands from the gas, with no full bond from its Mo to the slab. A form with one may be much lower, and may be the one in which it lands on another face.", "Past the top further bonds part, to give MoF3* + HF* + 2 F*, so the path doesn't end at the equation's products, and any backward rate follows only from detailed balance."], "run_times": ["a search for a fragment's poses with the learned potential PET-MAD (91 atoms): 872 s on 16 vCPUs (Intel Xeon).", "a search for a step's saddles with the learned potential PET-MAD (92 atoms): 4,472 s on 16 vCPUs (Intel Xeon).", "rev-vdW-DF2 search for a saddle and its ends in our DFT code, with the learned potential PET-MAD choosing the steps (92 atoms): 22,563 s on 16 vCPUs (Intel Xeon).", "rev-vdW-DF2 relaxation of a slab in our DFT code (84 atoms): 71 s on 16 vCPUs (Intel Xeon).", "rev-vdW-DF2 single point on a slab in our DFT code, with a search for lower electronic states, 3 runs (84 to 92 atoms): 73 to 1,606 s each on 16 vCPUs (AMD EPYC, Intel Xeon).", "r²SCAN+rVV10 single point on a slab in our DFT code, with a search for lower electronic states, 2 runs (84 to 92 atoms): 220 to 926 s each on 16 vCPUs (AMD EPYC, Intel Xeon).", "optB88-vdW single point on a slab in our DFT code, with a search for lower electronic states, 2 runs (84 to 92 atoms): 70 to 499 s each on 16 vCPUs (AMD EPYC).", "RPBE single point on a slab in our DFT code, with a search for lower electronic states, 2 runs (84 to 92 atoms): 80 to 416 s each on 16 vCPUs (AMD EPYC).", "searches for saddles and their ends with a learned potential, and not DFT (92 atoms): 47 s on one shared H100.", "rev-vdW-DF2 force constants of an adsorbate by finite differences in our DFT code, 2 runs (92 atoms): 927 to 2,079 s each on 16 vCPUs (AMD EPYC, Intel Xeon)."]}